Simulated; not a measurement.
{"formula": "EuF2", "space_group": "Fm-3m", "property": "the optical frequencies, with the atoms that move in each", "method": {"name": "lattice dynamics at Γ, starting from the crystal as relaxed in BLYP", "program": "our DFT code", "run_in": "BLYP", "as_run": ["Our DFT code calculated the vibrations at Γ by perturbation theory in BLYP, for the relaxed crystal, in its magnetic order."], "in_general": "The harmonic frequencies at the zone centre of the primitive cell are calculated in the ground state's own method and magnetic order, for a metal or an insulator. They leave out the longitudinal shift, anharmonicity and the rest of the zone, so they can't show that a crystal is stable. Against 15 or more crystals' measurements, r²SCAN's and HSE06's highest frequency was typically 2 or 3% off, more if soft. Our DFT code gives the force constants, or VASP the forces on displaced atoms, from which our own scripts take them. The scripts impose the crystal's symmetry and the acoustic sum rule, and find the modes.", "caveats": ["The ground state's runs didn't search the filling of the open d or f shell, so a state of lower energy, perhaps with a gap, may have been missed."]}, "notes": ["Our DFT code calculated the vibrations at Γ by perturbation theory in BLYP, for the relaxed crystal, in its magnetic order."], "structure": {"cell": {"a": 5.938}, "sites": [["Eu", "4a", 0, 0, 0], ["F", "8c", 0.25, 0.25, 0.25]], "relaxed_in": "BLYP", "starting_structure": "a measured one from the Crystallography Open Database"}, "values": {"lowest_optical_vibration_at_Γ_in_cm⁻¹": 155, "highest_vibration_at_Γ_without_the_longitudinal_shift_in_cm⁻¹": 262}, "notes_on_the_results": {"notes": ["Optical vibrations at Γ in cm⁻¹, each with the element that has the largest share of its kinetic energy: 155 (×3, 80% F), 262 (×3, 100% F).", "Each element's frequency in cm⁻¹, if one of its atoms moved in every primitive cell, all in step, with the other atoms held, as a root mean square over sites and directions: Eu 69 and F 210. The root mean square of all the frequencies at Γ, with the three acoustic ones as zero, is 176 cm⁻¹."]}, "run_times": {"this_calculation": ["Our DFT code, BLYP DFPT Γ-point phonons with their ground state (3 atoms, 16×16×16 k-mesh, spin-polarised): 21 s on 16 vCPUs (Intel Xeon)."]}}